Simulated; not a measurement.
{"material": "amorphous Be₀.₈Hf₀.₂O₁.₂ on GaN", "family": "amorphous insulators on GaN and silicon carbide", "design": {"channel": "GaN", "host": "Be", "guest": "Hf", "share": 0.2, "nitrogen": 0}, "what": "one periodic stack of amorphous Be₀.₈Hf₀.₂O₁.₂ and GaN(0001), with two interfaces", "formula": "Be52Ga120Hf13H18N120O87", "method": "Quenched from the melt with the learned potential PET-MAD, and partly relaxed in r²SCAN with the channel's inner planes held. The barriers use this stack's line-up, HSE06 edges for the channel, and dielectric-dependent PBE0 edges for the vibrating glass. The channel is two mirrored halves, whose backs are capped with hydrogen and face each other across a gap.", "check_against_measurements": {"summary": "Barriers for holes were compared with 18 photoemission values from three groups, mostly of simple oxides on GaN. A change of insulator within one group's values was 0.63 eV off, against 1.03 eV for predicting no change, but among the metal oxides alone it was hardly better than predicting no change. Barriers for electrons failed the same check (1.6 eV off, no better than no change), and oxynitrides, the interface's own dipole and the other properties are unchecked.", "properties": {"barrier for holes": {"bar": "missed, with an error in a change of 0.63 eV, where 0.5 was allowed and predicting no change gives 1.03", "least_change_taken_as_resolved": "0.65 eV"}}, "failed": {"barrier for electrons": "an error in a change of 1.63 eV, against a bar of 0.50 and 1.60 for predicting no change"}}, "known_limit": "Against 12 measured cases on GaN and SiC, ten of this method's conduction edges were within about 0.8 eV, as often high as low. MgO's was about 3 eV too low, and that of an oxide of Al and Ti 1.5 eV too high. So a change in the barrier for electrons between insulators was no better than predicting none.", "caveats": ["By our own rule, a cell is partly crystallised if its cations' strongest Bragg peak is over half a perfect crystal's. Glassy ones have 0.15 to 0.4 of it, and some lie between.", "The hybrid's gaps of these glasses can miss those of real films by about 2 eV either way. Silica's is 9.9 eV against a measured 8.9 (Afanas'ev and Stesmans, 2000), and MgO's barriers on GaN are 2.3 eV for holes and 0.1 for electrons, against a measured 1.2 and 2.8 (Supardan and colleagues, 2019)."], "quench_ps": 14.1, "partly_crystallised": false, "strongest_bragg_peak_of_the_cations": 0.127, "barriers_ev": {"electrons": 2.522, "holes": 1.739}, "r2scan_gap_at_one_k_point_ev": 2.335, "largest_force_left_ev_angstrom": 0.091, "structure_from_learned_potential": {"lattice_angstrom": [[9.567, 5.524, 0.0], [-9.567, 5.524, 0.0], [0.0, 0.0, 45.583]], "sites_fractional": [["Ga", 0.9978, 0.4929, 0.6132], ["Ga", 0.1671, 0.8322, 0.6156], ["Ga", 0.9965, 0.9952, 0.6141], ["Ga", 0.1693, 0.3355, 0.6158], ["Ga", 0.3263, 0.6629, 0.6173], ["Ga", 0.3295, 0.1618, 0.6154], ["Ga", 0.5003, 0.4889, 0.6165], ["Ga", 0.6619, 0.8234, 0.6133], ["Ga", 0.4952, 0.9959, 0.6152], ["Ga", 0.6702, 0.33, 0.6145], ["Ga", 0.8325, 0.6639, 0.6158], ["Ga", 0.824, 0.1529, 0.6153], ["N", 0.1636, 0.6638, 0.6012], ["N", 0.3322, 0.9988, 0.6006], ["N", 0.164, 0.1662, 0.6018], ["N", 0.3374, 0.5009, 0.6026], ["N", 0.4946, 0.8262, 0.6019], ["N", 0.4998, 0.3252, 0.6015], ["N", 0.6626, 0.6563, 0.6012], ["N", 0.8287, 0.992, 0.6007], ["N", 0.6633, 0.1613, 0.6009], ["N", 0.834, 0.4994, 0.6009], ["N", 0.9988, 0.8282, 0.6011], ["N", 0.9959, 0.321, 0.6012], ["Ga", 0.1669, 0.667, 0.5585], ["Ga", 0.3334, 0.0001, 0.5584], ["Ga", 0.1664, 0.167, 0.5587], ["Ga", 0.3345, 0.5009, 0.5592], ["Ga", 0.4987, 0.832, 0.5588], ["Ga", 0.4999, 0.3322, 0.5586], ["Ga", 0.6661, 0.6647, 0.5585], ["Ga", 0.8331, 0.9996, 0.5581], ["Ga", 0.6661, 0.1659, 0.5583], ["Ga", 0.8335, 0.5006, 0.5582], ["Ga", 0.0, 0.8321, 0.5585], ["Ga", 0.9996, 0.3309, 0.5584], ["N", 0.0, 0.5, 0.5445], ["N", 0.1667, 0.8333, 0.5445], ["N", 0.0, 0.0, 0.5445], ["N", 0.1667, 0.3333, 0.5445], ["N", 0.3333, 0.6667, 0.5445], ["N", 0.3333, 0.1667, 0.5445], ["N", 0.5, 0.5, 0.5445], ["N", 0.6667, 0.8333, 0.5445], ["N", 0.5, 0.0, 0.5445], ["N", 0.6667, 0.3333, 0.5445], ["N", 0.8333, 0.6667, 0.5445], ["N", 0.8333, 0.1667, 0.5445], ["Ga", 0.0, 0.5, 0.5016], ["Ga", 0.1667, 0.8333, 0.5016], ["Ga", 0.0, 0.0, 0.5016], ["Ga", 0.1667, 0.3333, 0.5016], ["Ga", 0.3333, 0.6667, 0.5016], ["Ga", 0.3333, 0.1667, 0.5016], ["Ga", 0.5, 0.5, 0.5016], ["Ga", 0.6667, 0.8333, 0.5016], ["Ga", 0.5, 0.0, 0.5016], ["Ga", 0.6667, 0.3333, 0.5016], ["Ga", 0.8333, 0.6667, 0.5016], ["Ga", 0.8333, 0.1667, 0.5016], ["N", 0.1667, 0.6667, 0.4875], ["N", 0.3333, 1.0, 0.4875], ["N", 0.1667, 0.1667, 0.4875], ["N", 0.3333, 0.5, 0.4875], ["N", 0.5, 0.8333, 0.4875], ["N", 0.5, 0.3333, 0.4875], ["N", 0.6667, 0.6667, 0.4875], ["N", 0.8333, 1.0, 0.4875], ["N", 0.6667, 0.1667, 0.4875], ["N", 0.8333, 0.5, 0.4875], ["N", 0.0, 0.8333, 0.4875], ["N", 1.0, 0.3333, 0.4875], ["Ga", 0.1667, 0.6667, 0.4446], ["Ga", 0.3333, 1.0, 0.4446], ["Ga", 0.1667, 0.1667, 0.4446], ["Ga", 0.3333, 0.5, 0.4446], ["Ga", 0.5, 0.8333, 0.4446], ["Ga", 0.5, 0.3333, 0.4446], ["Ga", 0.6667, 0.6667, 0.4446], ["Ga", 0.8333, 1.0, 0.4446], ["Ga", 0.6667, 0.1667, 0.4446], ["Ga", 0.8333, 0.5, 0.4446], ["Ga", 0.0, 0.8333, 0.4446], ["Ga", 1.0, 0.3333, 0.4446], ["N", 0.0, 0.5, 0.4306], ["N", 0.1667, 0.8333, 0.4306], ["N", 0.0, 0.0, 0.4306], ["N", 0.1667, 0.3333, 0.4306], ["N", 0.3333, 0.6667, 0.4306], ["N", 0.3333, 0.1667, 0.4306], ["N", 0.5, 0.5, 0.4306], ["N", 0.6667, 0.8333, 0.4306], ["N", 0.5, 0.0, 0.4306], ["N", 0.6667, 0.3333, 0.4306], ["N", 0.8333, 0.6667, 0.4306], ["N", 0.8333, 0.1667, 0.4306], ["Ga", 0.0, 0.5, 0.3876], ["Ga", 0.1667, 0.8333, 0.3876], ["Ga", 0.0, 0.0, 0.3876], ["Ga", 0.1667, 0.3333, 0.3876], ["Ga", 0.3333, 0.6667, 0.3876], ["Ga", 0.3333, 0.1667, 0.3876], ["Ga", 0.5, 0.5, 0.3876], ["Ga", 0.6667, 0.8333, 0.3876], ["Ga", 0.5, 0.0, 0.3876], ["Ga", 0.6667, 0.3333, 0.3876], ["Ga", 0.8333, 0.6667, 0.3876], ["Ga", 0.8333, 0.1667, 0.3876], ["N", 0.1667, 0.6667, 0.3736], ["N", 0.3333, 1.0, 0.3736], ["N", 0.1667, 0.1667, 0.3736], ["N", 0.3333, 0.5, 0.3736], ["N", 0.5, 0.8333, 0.3736], ["N", 0.5, 0.3333, 0.3736], ["N", 0.6667, 0.6667, 0.3736], ["N", 0.8333, 1.0, 0.3736], ["N", 0.6667, 0.1667, 0.3736], ["N", 0.8333, 0.5, 0.3736], ["N", 0.0, 0.8333, 0.3736], ["N", 1.0, 0.3333, 0.3736], ["H", 0.3333, 1.0, 0.3512], ["H", 0.1667, 0.1667, 0.3512], ["H", 0.3333, 0.5, 0.3512], ["H", 0.5, 0.8333, 0.3512], ["H", 0.6667, 0.6667, 0.3512], ["H", 0.6667, 0.1667, 0.3512], ["H", 0.8333, 0.5, 0.3512], ["H", 0.0, 0.8333, 0.3512], ["H", 1.0, 0.3333, 0.3512], ["Ga", 0.0011, 0.5067, 0.001], ["Ga", 0.1801, 0.8309, 0.9967], ["Ga", 0.0082, 0.0038, 0.999], ["Ga", 0.1713, 0.3349, 0.001], ["Ga", 0.3317, 0.6662, 0.0002], ["Ga", 0.3458, 0.1737, 0.0003], ["Ga", 0.5075, 0.5082, 0.9998], ["Ga", 0.6661, 0.8387, 0.0003], ["Ga", 0.5041, 0.007, 1.0], ["Ga", 0.674, 0.338, 0.0029], ["Ga", 0.8296, 0.6633, 0.9973], ["Ga", 0.8325, 0.1712, 0.9995], ["N", 0.1692, 0.6671, 0.0152], ["N", 0.3351, 0.0032, 0.0137], ["N", 0.174, 0.1688, 0.0139], ["N", 0.3376, 0.5018, 0.0147], ["N", 0.4976, 0.836, 0.0136], ["N", 0.5065, 0.3416, 0.0142], ["N", 0.6713, 0.675, 0.0137], ["N", 0.8399, 0.0046, 0.0129], ["N", 0.6686, 0.1676, 0.0159], ["N", 0.8363, 0.5067, 0.0161], ["N", 0.0056, 0.8316, 0.0097], ["N", 0.0029, 0.3363, 0.0125], ["Ga", 0.1671, 0.6671, 0.0572], ["Ga", 0.3331, 0.9998, 0.0565], ["Ga", 0.1677, 0.1667, 0.0569], ["Ga", 0.3343, 0.5006, 0.057], ["Ga", 0.4993, 0.8336, 0.0567], ["Ga", 0.5007, 0.3347, 0.0571], ["Ga", 0.6678, 0.6677, 0.0566], ["Ga", 0.8345, 0.0008, 0.0563], ["Ga", 0.6668, 0.1663, 0.0577], ["Ga", 0.8339, 0.5016, 0.0576], ["Ga", 0.0009, 0.832, 0.0551], ["Ga", 0.0001, 0.3338, 0.0565], ["N", 0.0, 0.5, 0.071], ["N", 0.1667, 0.8333, 0.071], ["N", 0.0, 0.0, 0.071], ["N", 0.1667, 0.3333, 0.071], ["N", 0.3333, 0.6667, 0.071], ["N", 0.3333, 0.1667, 0.071], ["N", 0.5, 0.5, 0.071], ["N", 0.6667, 0.8333, 0.071], ["N", 0.5, 0.0, 0.071], ["N", 0.6667, 0.3333, 0.071], ["N", 0.8333, 0.6667, 0.071], ["N", 0.8333, 0.1667, 0.071], ["Ga", 0.0, 0.5, 0.114], ["Ga", 0.1667, 0.8333, 0.114], ["Ga", 0.0, 0.0, 0.114], ["Ga", 0.1667, 0.3333, 0.114], ["Ga", 0.3333, 0.6667, 0.114], ["Ga", 0.3333, 0.1667, 0.114], ["Ga", 0.5, 0.5, 0.114], ["Ga", 0.6667, 0.8333, 0.114], ["Ga", 0.5, 0.0, 0.114], ["Ga", 0.6667, 0.3333, 0.114], ["Ga", 0.8333, 0.6667, 0.114], ["Ga", 0.8333, 0.1667, 0.114], ["N", 0.1667, 0.6667, 0.128], ["N", 0.3333, 1.0, 0.128], ["N", 0.1667, 0.1667, 0.128], ["N", 0.3333, 0.5, 0.128], ["N", 0.5, 0.8333, 0.128], ["N", 0.5, 0.3333, 0.128], ["N", 0.6667, 0.6667, 0.128], ["N", 0.8333, 1.0, 0.128], ["N", 0.6667, 0.1667, 0.128], ["N", 0.8333, 0.5, 0.128], ["N", 0.0, 0.8333, 0.128], ["N", 1.0, 0.3333, 0.128], ["Ga", 0.1667, 0.6667, 0.1709], ["Ga", 0.3333, 1.0, 0.1709], ["Ga", 0.1667, 0.1667, 0.1709], ["Ga", 0.3333, 0.5, 0.1709], ["Ga", 0.5, 0.8333, 0.1709], ["Ga", 0.5, 0.3333, 0.1709], ["Ga", 0.6667, 0.6667, 0.1709], ["Ga", 0.8333, 1.0, 0.1709], ["Ga", 0.6667, 0.1667, 0.1709], ["Ga", 0.8333, 0.5, 0.1709], ["Ga", 0.0, 0.8333, 0.1709], ["Ga", 1.0, 0.3333, 0.1709], ["N", 0.0, 0.5, 0.185], ["N", 0.1667, 0.8333, 0.185], ["N", 0.0, 0.0, 0.185], ["N", 0.1667, 0.3333, 0.185], ["N", 0.3333, 0.6667, 0.185], ["N", 0.3333, 0.1667, 0.185], ["N", 0.5, 0.5, 0.185], ["N", 0.6667, 0.8333, 0.185], ["N", 0.5, 0.0, 0.185], ["N", 0.6667, 0.3333, 0.185], ["N", 0.8333, 0.6667, 0.185], ["N", 0.8333, 0.1667, 0.185], ["Ga", 0.0, 0.5, 0.2279], ["Ga", 0.1667, 0.8333, 0.2279], ["Ga", 0.0, 0.0, 0.2279], ["Ga", 0.1667, 0.3333, 0.2279], ["Ga", 0.3333, 0.6667, 0.2279], ["Ga", 0.3333, 0.1667, 0.2279], ["Ga", 0.5, 0.5, 0.2279], ["Ga", 0.6667, 0.8333, 0.2279], ["Ga", 0.5, 0.0, 0.2279], ["Ga", 0.6667, 0.3333, 0.2279], ["Ga", 0.8333, 0.6667, 0.2279], ["Ga", 0.8333, 0.1667, 0.2279], ["N", 0.1667, 0.6667, 0.2419], ["N", 0.3333, 1.0, 0.2419], ["N", 0.1667, 0.1667, 0.2419], ["N", 0.3333, 0.5, 0.2419], ["N", 0.5, 0.8333, 0.2419], ["N", 0.5, 0.3333, 0.2419], ["N", 0.6667, 0.6667, 0.2419], ["N", 0.8333, 1.0, 0.2419], ["N", 0.6667, 0.1667, 0.2419], ["N", 0.8333, 0.5, 0.2419], ["N", 0.0, 0.8333, 0.2419], ["N", 1.0, 0.3333, 0.2419], ["H", 0.3333, 1.0, 0.2643], ["H", 0.1667, 0.1667, 0.2643], ["H", 0.3333, 0.5, 0.2643], ["H", 0.5, 0.8333, 0.2643], ["H", 0.6667, 0.6667, 0.2643], ["H", 0.6667, 0.1667, 0.2643], ["H", 0.8333, 0.5, 0.2643], ["H", 0.0, 0.8333, 0.2643], ["H", 1.0, 0.3333, 0.2643], ["O", 0.5003, 0.4408, 0.6571], ["Hf", 0.7036, 0.4983, 0.6843], ["O", 0.6079, 0.2137, 0.9179], ["O", 0.1648, 0.6154, 0.8551], ["Hf", 0.1812, 0.9375, 0.7327], ["Be", 0.7697, 0.0147, 0.9483], ["Be", 0.3927, 0.9264, 0.9424], ["O", 0.2956, 0.3165, 0.9027], ["O", 0.0602, 0.3223, 0.8044], ["Be", 0.5658, 0.7702, 0.8554], ["O", 0.3163, 0.699, 0.7205], ["O", 0.046, 0.0399, 0.9589], ["O", 0.7528, 0.9679, 0.7483], ["Be", 0.9211, 0.6977, 0.8526], ["O", 0.7278, 0.1823, 0.7135], ["O", 0.4399, 0.8193, 0.9241], ["Be", 0.9599, 0.1152, 0.8595], ["O", 0.3469, 0.0122, 0.9189], ["Be", 0.9033, 0.2425, 0.7922], ["O", 0.7722, 0.2205, 0.8071], ["Hf", 0.5501, 0.1719, 0.7312], ["O", 0.2738, 0.0384, 0.8464], ["O", 0.9186, 0.2546, 0.7579], ["Be", 0.8193, 0.4917, 0.952], ["O", 0.7691, 0.6061, 0.9585], ["Be", 0.673, 0.6314, 0.8881], ["O", 0.7607, 0.3589, 0.8532], ["Be", 0.814, 0.8755, 0.8405], ["Be", 0.5678, 0.7454, 0.6776], ["Be", 0.5391, 0.8808, 0.8164], ["Be", 0.3868, 0.4591, 0.6769], ["O", 0.808, 0.6689, 0.6568], ["Be", 0.3756, 0.5797, 0.8182], ["O", 0.506, 0.589, 0.7976], ["O", 0.2789, 0.65, 0.658], ["Be", 0.0126, 0.5525, 0.9308], ["Be", 0.6903, 0.4518, 0.841], ["O", 0.2834, 0.249, 0.8026], ["O", 0.9813, 0.5478, 0.9634], ["O", 0.493, 0.8309, 0.7826], ["Hf", 0.3252, 0.8254, 0.6845], ["O", 0.0364, 0.1757, 0.6918], ["O", 0.1517, 0.6354, 0.9152], ["O", 0.2934, 0.5941, 0.7865], ["O", 0.3044, 0.6111, 0.9607], ["Be", 0.6172, 0.1353, 0.7956], ["O", 0.6593, 0.4908, 0.8094], ["O", 0.5334, 0.3527, 0.8573], ["O", 0.2955, 0.1547, 0.6558], ["Be", 0.4632, 0.6744, 0.7749], ["O", 0.0992, 0.1602, 0.8437], ["Hf", 0.7818, 0.8058, 0.7387], ["O", 0.6658, 0.7389, 0.9152], ["Be", 0.1176, 0.653, 0.8834], ["O", 0.4486, 0.4203, 0.7467], ["O", 0.5443, 0.8544, 0.6941], ["O", 0.2599, 0.1446, 0.7484], ["Be", 0.3407, 0.4968, 0.9561], ["O", 0.5425, 0.6947, 0.7438], ["Be", 0.2691, 0.7026, 0.9401], ["Hf", 0.4784, 0.3708, 0.7869], ["O", 0.201, 0.8731, 0.655], ["O", 0.6132, 0.9011, 0.8808], ["Hf", 0.9753, 0.7946, 0.7942], ["Be", 0.4712, 0.8814, 0.8923], ["Be", 0.1706, 0.3029, 0.8251], ["O", 0.0572, 0.7564, 0.8759], ["O", 0.4927, 0.9689, 0.6549], ["Be", 0.0678, 0.2903, 0.7146], ["O", 0.7733, 0.1184, 0.656], ["Be", 0.7525, 0.8946, 0.8989], ["Be", 0.1814, 0.0902, 0.8289], ["O", 0.1181, 0.9979, 0.7985], ["O", 0.7952, 0.1556, 0.9594], ["Be", 0.9946, 0.0154, 0.6893], ["Be", 0.5321, 0.5596, 0.728], ["Be", 0.4664, 0.1407, 0.9375], ["O", 0.8538, 0.9544, 0.8697], ["Hf", 0.8438, 0.3042, 0.6782], ["Hf", 0.2108, 0.9488, 0.8858], ["O", 0.3809, 0.1967, 0.9586], ["O", 0.8995, 0.8109, 0.833], ["Be", 0.6143, 0.9385, 0.7632], ["Be", 0.6605, 0.6284, 0.8018], ["Be", 0.4144, 0.2729, 0.6778], ["Be", 0.779, 0.1327, 0.744], ["O", 0.6539, 0.8711, 0.961], ["O", 0.5435, 0.2995, 0.6992], ["Be", 0.194, 0.706, 0.7371], ["Be", 0.6273, 0.9774, 0.6687], ["O", 0.0442, 0.41, 0.7011], ["Be", 0.975, 0.991, 0.9284], ["Be", 0.3191, 0.7934, 0.7867], ["Hf", 0.2267, 0.194, 0.9367], ["Be", 0.1477, 0.4879, 0.6674], ["O", 0.9821, 0.6502, 0.8194], ["O", 0.7192, 0.3555, 0.6542], ["O", 0.7757, 0.7367, 0.7822], ["O", 0.1019, 0.026, 0.9073], ["O", 0.7105, 0.3408, 0.9642], ["Be", 0.3019, 0.2982, 0.7325], ["Be", 0.7978, 0.254, 0.8403], ["Be", 0.4591, 0.7153, 0.7173], ["O", 0.435, 0.7309, 0.8358], ["Be", 0.3688, 0.9635, 0.8352], ["O", 0.0054, 0.4503, 0.6516], ["Be", 0.9915, 0.5047, 0.7182], ["O", 0.9878, 0.9603, 0.6535], ["Hf", 0.4225, 0.431, 0.8711], ["O", 0.7745, 0.5896, 0.8666], ["O", 0.1828, 0.3393, 0.7386], ["Be", 0.184, 0.2512, 0.6773], ["O", 0.3198, 0.3167, 0.6968], ["O", 0.1294, 0.0038, 0.6975], ["O", 0.145, 0.7644, 0.7091], ["O", 0.6896, 0.6062, 0.7188], ["O", 0.8477, 0.1625, 0.8567], ["O", 0.2151, 0.3843, 0.6571], ["O", 0.2637, 0.8211, 0.9615], ["O", 0.5396, 0.2408, 0.7728], ["O", 0.217, 0.3429, 0.9605], ["Be", 0.7359, 0.0034, 0.8587], ["Be", 0.636, 0.5866, 0.9391], ["Be", 0.1692, 0.9914, 0.6658], ["O", 0.3617, 0.8805, 0.87], ["O", 0.8475, 0.0021, 0.9223], ["O", 0.5188, 0.0552, 0.96], ["O", 0.8492, 0.8815, 0.6986], ["Hf", 0.6959, 0.3848, 0.8931], ["O", 0.4971, 0.538, 0.959], ["Be", 0.3122, 0.7456, 0.8483], ["O", 0.4723, 0.6012, 0.6937], ["O", 0.2647, 0.806, 0.8185], ["Be", 0.1213, 0.6758, 0.8296], ["O", 0.8527, 0.4734, 0.7031], ["O", 0.9824, 0.8465, 0.7492], ["Be", 0.5665, 0.7841, 0.9343], ["O", 0.5163, 0.0176, 0.8194], ["O", 0.8656, 0.4847, 0.9169], ["Be", 0.832, 0.8265, 0.6658], ["O", 0.5649, 0.6354, 0.8654], ["O", 0.3049, 0.4409, 0.838], ["O", 0.3888, 0.0048, 0.7147], ["Hf", 0.1251, 0.4337, 0.7669], ["Be", 0.6805, 0.1994, 0.9494], ["O", 0.6856, 0.89, 0.83], ["O", 0.2337, 0.8215, 0.7629], ["O", 0.062, 0.5565, 0.748], ["O", 0.626, 0.0823, 0.7622], ["O", 0.5976, 0.4915, 0.9085], ["Be", 0.2091, 0.1282, 0.7801], ["O", 0.679, 0.8193, 0.6537]]}, "structure_after_r2scan": {"lattice_angstrom": [[9.567, 5.524, 0.0], [-9.567, 5.524, 0.0], [0.0, 0.0, 45.583]], "sites_fractional": [["Ga", 0.9976, 0.4945, 0.6139], ["Ga", 0.1682, 0.8339, 0.6155], ["Ga", 0.9941, 0.995, 0.6146], ["Ga", 0.1684, 0.3341, 0.616], ["Ga", 0.3296, 0.6667, 0.6159], ["Ga", 0.3348, 0.1632, 0.6149], ["Ga", 0.5019, 0.4924, 0.6168], ["Ga", 0.6625, 0.8247, 0.6147], ["Ga", 0.4976, 0.9988, 0.6174], ["Ga", 0.671, 0.3315, 0.615], ["Ga", 0.833, 0.6648, 0.6163], ["Ga", 0.8231, 0.1526, 0.6159], ["N", 0.1638, 0.6644, 0.6013], ["N", 0.3346, 0.9985, 0.6006], ["N", 0.1656, 0.1659, 0.6026], ["N", 0.3364, 0.5005, 0.6028], ["N", 0.497, 0.8306, 0.6024], ["N", 0.5021, 0.3291, 0.6015], ["N", 0.6639, 0.6582, 0.6011], ["N", 0.8267, 0.9926, 0.6004], ["N", 0.6633, 0.1627, 0.6013], ["N", 0.835, 0.5005, 0.6011], ["N", 0.9997, 0.8297, 0.6014], ["N", 0.9961, 0.323, 0.6019], ["Ga", 0.1664, 0.667, 0.5585], ["Ga", 0.3342, 0.9999, 0.5585], ["Ga", 0.1664, 0.1667, 0.559], ["Ga", 0.3345, 0.5006, 0.5591], ["Ga", 0.4996, 0.8335, 0.5591], ["Ga", 0.5006, 0.333, 0.5587], ["Ga", 0.6664, 0.6652, 0.5587], ["Ga", 0.8323, 0.9994, 0.5582], ["Ga", 0.6657, 0.1658, 0.5587], ["Ga", 0.8336, 0.5008, 0.5584], ["Ga", 0.9999, 0.8322, 0.5588], ["Ga", 0.9992, 0.331, 0.5588], ["N", 0.0, 0.5, 0.5445], ["N", 0.1667, 0.8333, 0.5445], ["N", 0.0, 0.0, 0.5445], ["N", 0.1667, 0.3333, 0.5445], ["N", 0.3333, 0.6667, 0.5445], ["N", 0.3333, 0.1667, 0.5445], ["N", 0.5, 0.5, 0.5445], ["N", 0.6667, 0.8333, 0.5445], ["N", 0.5, 0.0, 0.5445], ["N", 0.6667, 0.3333, 0.5445], ["N", 0.8333, 0.6667, 0.5445], ["N", 0.8333, 0.1667, 0.5445], ["Ga", 0.0, 0.5, 0.5016], ["Ga", 0.1667, 0.8333, 0.5016], ["Ga", 0.0, 0.0, 0.5016], ["Ga", 0.1667, 0.3333, 0.5016], ["Ga", 0.3333, 0.6667, 0.5016], ["Ga", 0.3333, 0.1667, 0.5016], ["Ga", 0.5, 0.5, 0.5016], ["Ga", 0.6667, 0.8333, 0.5016], ["Ga", 0.5, 0.0, 0.5016], ["Ga", 0.6667, 0.3333, 0.5016], ["Ga", 0.8333, 0.6667, 0.5016], ["Ga", 0.8333, 0.1667, 0.5016], ["N", 0.1667, 0.6667, 0.4875], ["N", 0.3333, 1.0, 0.4875], ["N", 0.1667, 0.1667, 0.4875], ["N", 0.3333, 0.5, 0.4875], ["N", 0.5, 0.8333, 0.4875], ["N", 0.5, 0.3333, 0.4875], ["N", 0.6667, 0.6667, 0.4875], ["N", 0.8333, 1.0, 0.4875], ["N", 0.6667, 0.1667, 0.4875], ["N", 0.8333, 0.5, 0.4875], ["N", 0.0, 0.8333, 0.4875], ["N", 1.0, 0.3333, 0.4875], ["Ga", 0.1667, 0.6667, 0.4446], ["Ga", 0.3333, 1.0, 0.4446], ["Ga", 0.1667, 0.1667, 0.4446], ["Ga", 0.3333, 0.5, 0.4446], ["Ga", 0.5, 0.8333, 0.4446], ["Ga", 0.5, 0.3333, 0.4446], ["Ga", 0.6667, 0.6667, 0.4446], ["Ga", 0.8333, 1.0, 0.4446], ["Ga", 0.6667, 0.1667, 0.4446], ["Ga", 0.8333, 0.5, 0.4446], ["Ga", 0.0, 0.8333, 0.4446], ["Ga", 1.0, 0.3333, 0.4446], ["N", 0.0, 0.5, 0.4306], ["N", 0.1667, 0.8333, 0.4306], ["N", 0.0, 0.0, 0.4306], ["N", 0.1667, 0.3333, 0.4306], ["N", 0.3333, 0.6667, 0.4306], ["N", 0.3333, 0.1667, 0.4306], ["N", 0.5, 0.5, 0.4306], ["N", 0.6667, 0.8333, 0.4306], ["N", 0.5, 0.0, 0.4306], ["N", 0.6667, 0.3333, 0.4306], ["N", 0.8333, 0.6667, 0.4306], ["N", 0.8333, 0.1667, 0.4306], ["Ga", 0.0, 0.5, 0.3876], ["Ga", 0.1667, 0.8333, 0.3876], ["Ga", 0.0, 0.0, 0.3876], ["Ga", 0.1667, 0.3333, 0.3876], ["Ga", 0.3333, 0.6667, 0.3876], ["Ga", 0.3333, 0.1667, 0.3876], ["Ga", 0.5, 0.5, 0.3876], ["Ga", 0.6667, 0.8333, 0.3876], ["Ga", 0.5, 0.0, 0.3876], ["Ga", 0.6667, 0.3333, 0.3876], ["Ga", 0.8333, 0.6667, 0.3876], ["Ga", 0.8333, 0.1667, 0.3876], ["N", 0.1667, 0.6667, 0.3736], ["N", 0.3333, 1.0, 0.3736], ["N", 0.1667, 0.1667, 0.3736], ["N", 0.3333, 0.5, 0.3736], ["N", 0.5, 0.8333, 0.3736], ["N", 0.5, 0.3333, 0.3736], ["N", 0.6667, 0.6667, 0.3736], ["N", 0.8333, 1.0, 0.3736], ["N", 0.6667, 0.1667, 0.3736], ["N", 0.8333, 0.5, 0.3736], ["N", 0.0, 0.8333, 0.3736], ["N", 1.0, 0.3333, 0.3736], ["H", 0.3333, 1.0, 0.3512], ["H", 0.1667, 0.1667, 0.3512], ["H", 0.3333, 0.5, 0.3512], ["H", 0.5, 0.8333, 0.3512], ["H", 0.6667, 0.6667, 0.3512], ["H", 0.6667, 0.1667, 0.3512], ["H", 0.8333, 0.5, 0.3512], ["H", 0.0, 0.8333, 0.3512], ["H", 1.0, 0.3333, 0.3512], ["Ga", 0.9995, 0.5071, 0.0011], ["Ga", 0.1784, 0.8315, 0.9967], ["Ga", 0.0054, 0.0051, 0.9986], ["Ga", 0.1687, 0.3356, 0.0016], ["Ga", 0.3307, 0.6674, 0.9996], ["Ga", 0.3426, 0.174, 0.0003], ["Ga", 0.5039, 0.5074, 0.0011], ["Ga", 0.6645, 0.8402, 0.9996], ["Ga", 0.5014, 0.008, 0.9997], ["Ga", 0.6721, 0.3387, 0.0032], ["Ga", 0.8276, 0.6635, 0.998], ["Ga", 0.8298, 0.172, 0.9995], ["N", 0.1684, 0.6677, 0.015], ["N", 0.3333, 0.004, 0.0136], ["N", 0.1718, 0.1692, 0.014], ["N", 0.3351, 0.5031, 0.015], ["N", 0.4965, 0.8372, 0.0133], ["N", 0.5041, 0.3408, 0.0145], ["N", 0.6691, 0.6763, 0.0138], ["N", 0.8375, 0.0054, 0.0128], ["N", 0.6661, 0.168, 0.016], ["N", 0.8352, 0.5071, 0.0163], ["N", 0.0041, 0.833, 0.0096], ["N", 0.0003, 0.3366, 0.0128], ["Ga", 0.1672, 0.6672, 0.057], ["Ga", 0.333, 1.0, 0.0565], ["Ga", 0.1675, 0.1666, 0.0568], ["Ga", 0.3338, 0.501, 0.0572], ["Ga", 0.4991, 0.8337, 0.0564], ["Ga", 0.5003, 0.3343, 0.0572], ["Ga", 0.6677, 0.6683, 0.0567], ["Ga", 0.834, 0.0008, 0.0561], ["Ga", 0.6663, 0.1661, 0.0577], ["Ga", 0.8338, 0.5015, 0.0578], ["Ga", 0.0009, 0.8325, 0.055], ["Ga", 0.9995, 0.3338, 0.0565], ["N", 0.0, 0.5, 0.071], ["N", 0.1667, 0.8333, 0.071], ["N", 0.0, 0.0, 0.071], ["N", 0.1667, 0.3333, 0.071], ["N", 0.3333, 0.6667, 0.071], ["N", 0.3333, 0.1667, 0.071], ["N", 0.5, 0.5, 0.071], ["N", 0.6667, 0.8333, 0.071], ["N", 0.5, 0.0, 0.071], ["N", 0.6667, 0.3333, 0.071], ["N", 0.8333, 0.6667, 0.071], ["N", 0.8333, 0.1667, 0.071], ["Ga", 0.0, 0.5, 0.114], ["Ga", 0.1667, 0.8333, 0.114], ["Ga", 0.0, 0.0, 0.114], ["Ga", 0.1667, 0.3333, 0.114], ["Ga", 0.3333, 0.6667, 0.114], ["Ga", 0.3333, 0.1667, 0.114], ["Ga", 0.5, 0.5, 0.114], ["Ga", 0.6667, 0.8333, 0.114], ["Ga", 0.5, 0.0, 0.114], ["Ga", 0.6667, 0.3333, 0.114], ["Ga", 0.8333, 0.6667, 0.114], ["Ga", 0.8333, 0.1667, 0.114], ["N", 0.1667, 0.6667, 0.128], ["N", 0.3333, 1.0, 0.128], ["N", 0.1667, 0.1667, 0.128], ["N", 0.3333, 0.5, 0.128], ["N", 0.5, 0.8333, 0.128], ["N", 0.5, 0.3333, 0.128], ["N", 0.6667, 0.6667, 0.128], ["N", 0.8333, 1.0, 0.128], ["N", 0.6667, 0.1667, 0.128], ["N", 0.8333, 0.5, 0.128], ["N", 0.0, 0.8333, 0.128], ["N", 1.0, 0.3333, 0.128], ["Ga", 0.1667, 0.6667, 0.1709], ["Ga", 0.3333, 1.0, 0.1709], ["Ga", 0.1667, 0.1667, 0.1709], ["Ga", 0.3333, 0.5, 0.1709], ["Ga", 0.5, 0.8333, 0.1709], ["Ga", 0.5, 0.3333, 0.1709], ["Ga", 0.6667, 0.6667, 0.1709], ["Ga", 0.8333, 1.0, 0.1709], ["Ga", 0.6667, 0.1667, 0.1709], ["Ga", 0.8333, 0.5, 0.1709], ["Ga", 0.0, 0.8333, 0.1709], ["Ga", 1.0, 0.3333, 0.1709], ["N", 0.0, 0.5, 0.185], ["N", 0.1667, 0.8333, 0.185], ["N", 0.0, 0.0, 0.185], ["N", 0.1667, 0.3333, 0.185], ["N", 0.3333, 0.6667, 0.185], ["N", 0.3333, 0.1667, 0.185], ["N", 0.5, 0.5, 0.185], ["N", 0.6667, 0.8333, 0.185], ["N", 0.5, 0.0, 0.185], ["N", 0.6667, 0.3333, 0.185], ["N", 0.8333, 0.6667, 0.185], ["N", 0.8333, 0.1667, 0.185], ["Ga", 0.0, 0.5, 0.2279], ["Ga", 0.1667, 0.8333, 0.2279], ["Ga", 0.0, 0.0, 0.2279], ["Ga", 0.1667, 0.3333, 0.2279], ["Ga", 0.3333, 0.6667, 0.2279], ["Ga", 0.3333, 0.1667, 0.2279], ["Ga", 0.5, 0.5, 0.2279], ["Ga", 0.6667, 0.8333, 0.2279], ["Ga", 0.5, 0.0, 0.2279], ["Ga", 0.6667, 0.3333, 0.2279], ["Ga", 0.8333, 0.6667, 0.2279], ["Ga", 0.8333, 0.1667, 0.2279], ["N", 0.1667, 0.6667, 0.2419], ["N", 0.3333, 1.0, 0.2419], ["N", 0.1667, 0.1667, 0.2419], ["N", 0.3333, 0.5, 0.2419], ["N", 0.5, 0.8333, 0.2419], ["N", 0.5, 0.3333, 0.2419], ["N", 0.6667, 0.6667, 0.2419], ["N", 0.8333, 1.0, 0.2419], ["N", 0.6667, 0.1667, 0.2419], ["N", 0.8333, 0.5, 0.2419], ["N", 0.0, 0.8333, 0.2419], ["N", 1.0, 0.3333, 0.2419], ["H", 0.3333, 1.0, 0.2643], ["H", 0.1667, 0.1667, 0.2643], ["H", 0.3333, 0.5, 0.2643], ["H", 0.5, 0.8333, 0.2643], ["H", 0.6667, 0.6667, 0.2643], ["H", 0.6667, 0.1667, 0.2643], ["H", 0.8333, 0.5, 0.2643], ["H", 0.0, 0.8333, 0.2643], ["H", 1.0, 0.3333, 0.2643], ["O", 0.4939, 0.4433, 0.6577], ["Hf", 0.6964, 0.4971, 0.6842], ["O", 0.6011, 0.2204, 0.9178], ["O", 0.1577, 0.623, 0.8547], ["Hf", 0.1661, 0.9377, 0.7306], ["Be", 0.7686, 0.0216, 0.9477], ["Be", 0.3881, 0.9305, 0.942], ["O", 0.2942, 0.3356, 0.9045], ["O", 0.0443, 0.3289, 0.8014], ["Be", 0.5546, 0.7748, 0.8552], ["O", 0.3025, 0.6934, 0.7221], ["O", 0.0377, 0.045, 0.9585], ["O", 0.7346, 0.9567, 0.7475], ["Be", 0.9102, 0.7016, 0.8521], ["O", 0.6923, 0.1447, 0.7069], ["O", 0.4384, 0.8283, 0.9231], ["Be", 0.9499, 0.1238, 0.8571], ["O", 0.3395, 0.0149, 0.9188], ["Be", 0.8899, 0.2439, 0.7872], ["O", 0.7634, 0.2298, 0.803], ["Hf", 0.5357, 0.1686, 0.7294], ["O", 0.2656, 0.047, 0.8463], ["O", 0.904, 0.2324, 0.7524], ["Be", 0.8186, 0.4911, 0.9523], ["O", 0.766, 0.6024, 0.9596], ["Be", 0.6605, 0.6398, 0.8897], ["O", 0.7501, 0.3617, 0.8523], ["Be", 0.8046, 0.8824, 0.8389], ["Be", 0.5537, 0.7442, 0.6779], ["Be", 0.5292, 0.8861, 0.8154], ["Be", 0.379, 0.4581, 0.6774], ["O", 0.8094, 0.6651, 0.6571], ["Be", 0.3701, 0.5828, 0.8179], ["O", 0.5051, 0.595, 0.7991], ["O", 0.2868, 0.6569, 0.6569], ["Be", 0.0106, 0.5559, 0.9306], ["Be", 0.6818, 0.4576, 0.8415], ["O", 0.2969, 0.2413, 0.8032], ["O", 0.9797, 0.546, 0.9633], ["O", 0.4773, 0.8309, 0.782], ["Hf", 0.3217, 0.8252, 0.6852], ["O", 0.0145, 0.1679, 0.6959], ["O", 0.149, 0.641, 0.9148], ["O", 0.2917, 0.5838, 0.7863], ["O", 0.3105, 0.6167, 0.9597], ["Be", 0.6053, 0.1455, 0.7919], ["O", 0.6561, 0.4925, 0.8095], ["O", 0.5237, 0.3606, 0.8584], ["O", 0.3219, 0.1524, 0.6552], ["Be", 0.457, 0.6739, 0.7754], ["O", 0.0916, 0.1742, 0.8419], ["Hf", 0.7711, 0.7996, 0.7381], ["O", 0.6663, 0.7595, 0.912], ["Be", 0.1098, 0.6592, 0.8832], ["O", 0.4397, 0.4194, 0.7466], ["O", 0.5327, 0.8521, 0.6955], ["O", 0.2619, 0.1434, 0.7476], ["Be", 0.3385, 0.4961, 0.9558], ["O", 0.5314, 0.6912, 0.7444], ["Be", 0.2694, 0.7063, 0.9393], ["Hf", 0.4802, 0.3734, 0.7863], ["O", 0.2027, 0.8722, 0.6551], ["O", 0.6059, 0.9147, 0.8787], ["Hf", 0.97, 0.8007, 0.794], ["Be", 0.466, 0.893, 0.8914], ["Be", 0.143, 0.3179, 0.8262], ["O", 0.0488, 0.7628, 0.8762], ["O", 0.4933, 0.9845, 0.6577], ["Be", 0.0197, 0.2597, 0.7237], ["O", 0.7769, 0.127, 0.656], ["Be", 0.7513, 0.9104, 0.8969], ["Be", 0.1839, 0.1094, 0.8271], ["O", 0.109, 0.0046, 0.7981], ["O", 0.7899, 0.1592, 0.9596], ["Be", 0.9841, 0.0122, 0.687], ["Be", 0.5202, 0.5577, 0.7277], ["Be", 0.4596, 0.1441, 0.9371], ["O", 0.8476, 0.9662, 0.8676], ["Hf", 0.8472, 0.3089, 0.6787], ["Hf", 0.2039, 0.9545, 0.8852], ["O", 0.3729, 0.1981, 0.9586], ["O", 0.8864, 0.8131, 0.8322], ["Be", 0.5977, 0.9324, 0.7618], ["Be", 0.658, 0.6307, 0.8021], ["Be", 0.4084, 0.2752, 0.6773], ["Be", 0.7573, 0.1104, 0.7405], ["O", 0.6544, 0.876, 0.9602], ["O", 0.5335, 0.3002, 0.6991], ["Be", 0.1811, 0.7085, 0.7372], ["Be", 0.6263, 0.0193, 0.6775], ["O", 0.0149, 0.3919, 0.7074], ["Be", 0.9707, 0.0025, 0.9273], ["Be", 0.3201, 0.8271, 0.7864], ["Hf", 0.2214, 0.2007, 0.9366], ["Be", 0.1605, 0.5044, 0.6631], ["O", 0.9727, 0.6554, 0.8199], ["O", 0.7195, 0.3596, 0.6546], ["O", 0.7695, 0.7333, 0.7812], ["O", 0.0986, 0.0364, 0.9067], ["O", 0.7066, 0.3427, 0.9644], ["Be", 0.2932, 0.2961, 0.7327], ["Be", 0.7884, 0.2624, 0.8367], ["Be", 0.4463, 0.7108, 0.7183], ["O", 0.4254, 0.7363, 0.8353], ["Be", 0.3608, 0.9738, 0.8348], ["O", 0.0101, 0.4631, 0.6535], ["Be", 0.9659, 0.4886, 0.7223], ["O", 0.9538, 0.9606, 0.6528], ["Hf", 0.4067, 0.4343, 0.87], ["O", 0.7644, 0.5943, 0.8665], ["O", 0.1694, 0.3268, 0.7407], ["Be", 0.1591, 0.2686, 0.6836], ["O", 0.3064, 0.3126, 0.6965], ["O", 0.1277, 0.0092, 0.6942], ["O", 0.1371, 0.765, 0.7086], ["O", 0.6767, 0.602, 0.7184], ["O", 0.8384, 0.1709, 0.853], ["O", 0.2044, 0.3865, 0.6584], ["O", 0.2625, 0.8227, 0.9615], ["O", 0.5403, 0.2413, 0.7722], ["O", 0.2104, 0.3453, 0.9614], ["Be", 0.7263, 0.0121, 0.856], ["Be", 0.6253, 0.5592, 0.9426], ["Be", 0.2071, 0.0069, 0.6671], ["O", 0.3542, 0.8887, 0.8692], ["O", 0.8456, 0.0176, 0.9206], ["O", 0.5137, 0.0597, 0.9598], ["O", 0.8438, 0.875, 0.6988], ["Hf", 0.6921, 0.3928, 0.8929], ["O", 0.4913, 0.5275, 0.9604], ["Be", 0.304, 0.7537, 0.8475], ["O", 0.4573, 0.5979, 0.6949], ["O", 0.2547, 0.8137, 0.818], ["Be", 0.1124, 0.6805, 0.829], ["O", 0.828, 0.4553, 0.7066], ["O", 0.975, 0.8508, 0.7488], ["Be", 0.5698, 0.796, 0.9322], ["O", 0.5037, 0.0237, 0.8167], ["O", 0.8626, 0.4872, 0.917], ["Be", 0.8179, 0.8206, 0.6658], ["O", 0.5469, 0.6365, 0.8662], ["O", 0.2872, 0.4435, 0.837], ["O", 0.3769, 0.0028, 0.7132], ["Hf", 0.1288, 0.4466, 0.7655], ["Be", 0.6738, 0.2018, 0.9494], ["O", 0.6756, 0.8952, 0.8284], ["O", 0.2258, 0.8321, 0.7622], ["O", 0.0485, 0.5623, 0.7499], ["O", 0.6141, 0.0781, 0.7592], ["O", 0.5988, 0.5006, 0.9102], ["Be", 0.215, 0.1276, 0.7797], ["O", 0.6628, 0.7924, 0.6541]]}, "definitions": "The barrier for holes is the channel's valence edge less the insulator's, and that for electrons is the insulator's conduction edge less the channel's. By our own rule, the glass's valence edge passes over one filled level for every 20 anions, which in oxides usually puts it 0.2 to 0.7 eV under the highest, and with nitrogen can put it further. Its conduction edge passes over up to as many empty levels that are spread over fewer than ten atoms.", "run_times": ["r²SCAN and HSE06 on the channel's crystal (4 atoms): 11 s on 16 vCPUs (Intel Xeon).", "melt, quench and vibrations of the glass with PET-MAD, 6 runs (132 atoms): 2,787 to 2,950 s each on 4 vCPUs (AMD EPYC).", "r²SCAN relaxation of the glass in the DFT code, 6 runs (132 atoms): 144 to 952 s each on 16 vCPUs (AMD EPYC, Intel Xeon).", "levels of the glass in the DFT code, once with HSE06 and twice with dielectric-dependent PBE0, 6 runs (132 atoms): 293 to 838 s each on 16 vCPUs (AMD EPYC, Intel Xeon).", "melt and quench of the insulator on the channel with PET-MAD, 10 runs (320 atoms): 1,112 to 2,140 s each on 16 vCPUs (AMD EPYC, Intel Xeon).", "r²SCAN relaxation of the stack in the DFT code, 10 runs (410 atoms): 346 to 1,168 s each on 16 vCPUs (AMD EPYC, Intel Xeon)."]}